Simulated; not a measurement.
{"formula": "NbV7Mo4", "space_group": "P-1", "property": "plasma frequency and Fermi velocity", "method": {"name": "r²SCAN", "program": "The DFT code and BoltzTraP2 26.3.1", "known_error": "In our tests on 28 metals, its plasma frequencies missed the measured ones by 13% in the median and were mostly too high, most of all in the magnets Fe and FeSn, at 1.7 and 2.6 times the measured."}, "notes": ["The sums over the Fermi surface are at 300 K, without spin–orbit coupling. The plasma frequency is Drude's, unscreened. All electrons are taken to have one mean free path λ, which isn't calculated. Correlations that make electrons heavier are left out."], "caution": "Some of these results are doubtful; see the notes after them.", "values": {"plasma_frequency_eV": 5.69, "rms_fermi_velocity_1e5_m_per_s": 3.9, "resistivity_times_mean_free_path_1e-16_ohm_m2": 6.72, "lowest_plasma_frequency_eV": 4.7, "highest_plasma_frequency_eV": 6.64, "resistivity_times_mean_free_path_along_best_axis_1e-16_ohm_m2": 4.98, "resistivity_times_mean_free_path_along_worst_axis_1e-16_ohm_m2": 9.85}, "structure": {"cell": {"a": 2.727, "b": 5.003, "c": 12.919, "alpha": 88.38, "beta": 89.24, "gamma": 79.04}, "sites": [["Nb", "1a", 0, 0, 0], ["V", "1e", 0.5, 0.5, 0], ["V", "2i", 0.0058, 0.0034, 0.3386], ["V", "2i", 0.2572, 0.247, 0.8261], ["V", "2i", 0.2607, 0.2451, 0.4992], ["Mo", "2i", 0.2494, 0.2553, 0.1721], ["Mo", "2i", 0.4965, 0.5073, 0.3392]], "relaxed_in": "r²SCAN", "starting_structure": "a calculated one from the Alexandria database"}, "ground_state": {"method": "r²SCAN", "program": "dft", "energy_above_hull_meV_per_atom": 53, "magnetic_order": "none"}, "notes_on_the_results": {"notes": ["The plasma frequency is 6.64 eV at 6° from [110], 5.57 at 29° from [1−10] and 4.70 at 5° from the normal to the ab plane, with a root mean square of 5.69. On their own k-mesh, these sums have 1.17 states per eV and atom at the Fermi level.", "The resistivity times λ is 4.98 × 10⁻¹⁶ Ω m² at 6° from [110], 6.95 at 28° from [1−10] and 9.85 at 6° from the normal to the ab plane, with a harmonic mean of 6.72.", "A check of the slopes at some points suggests that the interpolation makes the plasma frequency about 3% too low."]}, "run_times": {"this_property": ["r²SCAN single point with band energies, 26 runs (12 atoms, 264 k-points): from 22 s (bands at 320 k-points) to 46 s (bands at 1,044 k-points) on 16 vCPUs (AMD EPYC), summing to 15 min.", "BoltzTraP2, band interpolation and Boltzmann transport, 3 runs (12 atoms, 14 bands): from 8 s (228 irreducible k-points) to 20 s (1,802 irreducible k-points) on 4 vCPUs (AMD EPYC), summing to 38 s.", "BoltzTraP2, band interpolation and Boltzmann transport, 2 runs (12 atoms, 14 bands): 64 s (4,790 irreducible k-points) and 8.8 min (13,573 irreducible k-points) on 32 vCPUs.", "Together these used 9.4 vCPU-hours."]}}